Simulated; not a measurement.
{"formula": "SrCoP2O7", "space_group": "P2_1/c", "property": "electric field gradients and quadrupole couplings", "method": {"name": "r²SCAN+U (U = 2.3 eV on Co)", "program": "dft", "known_error": "In our tests on 74 crystals, none a known magnet or with a U, 83 quadrupole couplings lay typically 10% from the measured ones, but small ones can be far off, and in four salts with nearly degenerate d orbitals Fe's Mössbauer splittings were mostly 1.6 to 3 times too large."}, "notes": ["The gradients are for atoms at rest. Vzz is the tensor's principal value of largest size. A coupling is the size of eQVzz/h, for the isotope's tabulated quadrupole moment Q (Stone, IAEA, INDC(NDS)-0833, 2021). A site's number counts its element's sites in the structure's order.", "The gradients are those of the magnetic state, whose order, uneven filling of the orbitals or slight distortion can give a site a gradient or an asymmetry that the structure's symmetry forbids. Where it makes a site's atoms differ, the largest is given. An NQR line leaves out the hyperfine field of that order, which would split it.", "The remaining notes are on the crystal's structure and ground state.", "In our tests on oxides, the gap in r²SCAN with a U missed measured ones by 0.5 eV on average, and was about as often too wide as too narrow.", "r²SCAN+U can choose the wrong magnetic order, or give one to a crystal that really has none."], "caution": "Some of these results are doubtful; see the notes after them.", "structure": {"cell": {"a": 5.337, "b": 8.243, "c": 13.774, "beta": 112.68}, "sites": [["Sr", "4e", 0.0082, 0.1609, 0.2219], ["Co", "4e", 0.2829, 0.6493, 0.6048], ["P", "4e", 0.3344, 0.1996, 0.0193], ["P", "4e", 0.4176, 0.0352, 0.6655], ["O", "4e", 0.1139, 0.1846, 0.9095], ["O", "4e", 0.1935, 0.0601, 0.7053], ["O", "4e", 0.2688, 0.0986, 0.1], ["O", "4e", 0.3198, 0.1135, 0.55], ["O", "4e", 0.3179, 0.6191, 0.7655], ["O", "4e", 0.3775, 0.6668, 0.4733], ["O", "4e", 0.4784, 0.6413, 0.1525]], "relaxed_in": "r²SCAN+U (U = 2.3 eV on Co)", "starting_structure": "a measured one from the Crystallography Open Database"}, "values": {"sites": {"Sr": {"Vzz_1e21_V_per_m2": 3.48, "asymmetry": 0.84, "isotope": "87Sr", "quadrupole_coupling_size_MHz": 25.7, "highest_NQR_line_MHz": 4.03}, "Co": {"Vzz_1e21_V_per_m2": 8.39, "asymmetry": 0.9, "Vzz_axis": "at 79° to its shortest bond (to O)", "isotope": "59Co", "quadrupole_coupling_size_MHz": 85.2, "highest_NQR_line_MHz": 16.7}, "P1": {"Vzz_1e21_V_per_m2": 4.94, "asymmetry": 0.32}, "P2": {"Vzz_1e21_V_per_m2": 5.0, "asymmetry": 0.29}, "O1": {"Vzz_1e21_V_per_m2": 8.45, "asymmetry": 0.38, "isotope": "17O", "quadrupole_coupling_size_MHz": 5.23, "highest_NQR_line_MHz": 1.53}, "O2": {"Vzz_1e21_V_per_m2": 7.7, "asymmetry": 0.1, "isotope": "17O", "quadrupole_coupling_size_MHz": 4.77, "highest_NQR_line_MHz": 1.43}, "O3": {"Vzz_1e21_V_per_m2": 8.65, "asymmetry": 0.33, "isotope": "17O", "quadrupole_coupling_size_MHz": 5.35, "highest_NQR_line_MHz": 1.57}, "O4": {"Vzz_1e21_V_per_m2": 12.9, "asymmetry": 0.52, "isotope": "17O", "quadrupole_coupling_size_MHz": 7.98, "highest_NQR_line_MHz": 2.28}, "O5": {"Vzz_1e21_V_per_m2": 7.96, "asymmetry": 0.35, "isotope": "17O", "quadrupole_coupling_size_MHz": 4.93, "highest_NQR_line_MHz": 1.44}, "O6": {"Vzz_1e21_V_per_m2": 9.21, "asymmetry": 0.53, "isotope": "17O", "quadrupole_coupling_size_MHz": 5.7, "highest_NQR_line_MHz": 1.63}, "O7": {"Vzz_1e21_V_per_m2": 9.17, "asymmetry": 0.38, "isotope": "17O", "quadrupole_coupling_size_MHz": 5.68, "highest_NQR_line_MHz": 1.66}}}, "ground_state": {"method": "r²SCAN+U", "program": "dft", "energy_above_hull_meV_per_atom": 0, "magnetic_order": "antiferromagnetic", "kind_of_order_is_decided_in_this_method": false}, "notes_on_the_results": {"notes": ["By Löwdin's projections, Co's d orbitals hold 7.19 electrons, and dxy + dx²−y² − (dxz + dyz)/2 − dz² is +0.07, with z along the axis of Vzz. These counts move charge from anions to cations, so they compare only between sites with like neighbours, and to about 0.03 electron. A positive imbalance makes Vzz more positive, but uneven p orbitals, which aren't counted, often outweigh it.", "Where the asymmetry is near 1, Vzz's sign and axis say little.", "The remaining notes are on the crystal's structure and ground state.", "The magnetic order is undecided, since the lowest states are too close to rank with confidence.", "The electrons with a U may settle in several states, and this is the lowest that a search found in this cell."]}, "run_times": {"this_property": ["r²SCAN+U single point with electric field gradients (44 atoms, 72 k-points, spin-polarised): 2.5 min on 16 vCPUs (AMD EPYC).", "r²SCAN+U single point (44 atoms, 72 k-points, spin-polarised): 4.7 min on 16 vCPUs (Intel Xeon).", "Together these used 1.9 vCPU-hours."]}}